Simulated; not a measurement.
{"formula": "BiMg2O2(AsO4)", "space_group": "Cmcm", "property": "Seebeck coefficient against doping and temperature", "of": {"carriers": "holes"}, "method": {"name": "Boltzmann equation at a constant relaxation time, on HSE06's bands with spin–orbit coupling, as our own script fitted them to its levels and r²SCAN's", "program": "The DFT code and BoltzTraP2 26.3.1", "known_error": "In our only tests with gaps over 1 eV in r²SCAN, on three oxides and TiCoSb, whose gaps reach 2.2 eV, it fell short of all 14 measured coefficients, typically by a third."}, "notes": ["BoltzTraP2 interpolated the bands from 257 k-points that symmetry leaves distinct, and misses further points near the edges by about 3 meV.", "Each mass is that of one parabolic band with as many holes and the same conductivity or Seebeck coefficient.", "While one sign of carrier conducts, the coefficient depends on how the relaxation time changes with energy, and not on its length. The second set of values has scattering in proportion to the density of states, which in doped crystals missed measurements by more, nearly always falling short, and sometimes had the wrong sign.", "The highest power factor is sought among the dopings of 10¹⁷ to 10²¹ per cm³ that give the coefficient the carriers' own sign, and leave the Fermi level within 0.5 eV of the gap.", "Doping only moves the Fermi level in the static crystal's bands, which is crude at 10²¹ per cm³. Phonon drag and polarons are left out, and whether the crystal can be so doped or so heated isn't calculated.", "The remaining notes are on the crystal's structure and ground state.", "With spin–orbit coupling a gap in r²SCAN is usually too narrow, so it needn't be nearer the real one than the gap without."], "caution": "Some of these results are doubtful; see the notes after them.", "structure": {"cell": {"a": 7.895, "b": 12.276, "c": 5.4}, "sites": [["Bi", "4c", 0, 0.093, 0.25], ["Mg", "8g", 0.1951, 0.4081, 0.25], ["As", "4c", 0, 0.6982, 0.25], ["O", "8e", 0.1696, 0, 0], ["O", "8f", 0, 0.3825, 0.0051], ["O", "8g", 0.1759, 0.7729, 0.25]], "relaxed_in": "r²SCAN", "starting_structure": "a calculated one from the Materials Project"}, "values": {"seebeck_coefficient_microvolt_per_K": null}, "ground_state": {"method": "r²SCAN", "program": "dft", "energy_above_hull_meV_per_atom": 12, "magnetic_order": "none"}, "notes_on_the_results": {"notes": ["The fit to HSE06's levels misses by more than our check allows. So the figures are only a guide, and aren't counted as this crystal's values.", "The bands are r²SCAN's, corrected by a fit to HSE06's own levels at 62 k-points. Near the edges the fit misses a point that is left out of it by about 39 meV, on average.", "The bands have a gap of 4.45 eV, against a gap of 3.68 eV in r²SCAN with spin–orbit coupling.", "Within 0.3 eV of their top, the valence bands have maxima at a point near k = (0.52, 0.02, 0.08) (2 valleys), at a point near k = (0.23, 1, 0) (2 valleys, 0.09 eV lower), at a point near k = (0.63, 0, 0) (2 valleys, 0.20 eV lower), at Γ (one valley, 0.22 eV lower) and further off at other points. Here k is in the reciprocal axes of the conventional cell. Near the valence band's top the fit misses one of HSE06's own levels by 125 meV, so a valley there may be only the fit's, and the holes' masses and coefficients may be well off. Valleys with a barrier of under 15 meV between them count as one.", "The values without an axis are for grains of all orientations side by side. It can conduct under 5% as well along b as it does at best, so the coefficient there is of little use.", "The remaining notes are on the crystal's structure and ground state.", "Without spin–orbit coupling, a wide gap in r²SCAN of an oxide of Bi is typically within about 10% of the measured edge of absorption."]}, "run_times": {"this_property": ["r²SCAN+SOC single point with band energies, 7 runs (20 atoms, 48 k-points): from 14 s (bands at 7 k-points) to 45 s (bands at 87 k-points) on 16 vCPUs (AMD EPYC), summing to 3.1 min.", "Gaussian-process model of a hybrid's correction to the bands, 5 runs: 1 to 3 s each on 4 vCPUs (Intel Xeon), summing to 10 s.", "HSE06+SOC single point with band energies, 9 runs (20 atoms, 3×3×3 k-mesh, bands at 6 k-points, light settings): 72 to 91 s each on 32 vCPUs (AMD EPYC), summing to 12 min.", "BoltzTraP2, band interpolation and Boltzmann transport (20 atoms, 13 bands, 257 irreducible k-points): 5 s on 4 vCPUs (Intel Xeon).", "BoltzTraP2, band interpolation and search for valleys (20 atoms, 13 bands, 257 irreducible k-points): 3 s on 4 vCPUs (Intel Xeon).", "Together these used 7.3 vCPU-hours."]}}